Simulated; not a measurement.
{"formula": "Sr2AcPaN4", "space_group": "P2/m", "property": "effective masses", "method": {"name": "r²SCAN without spin–orbit coupling or phonons, as the bare bands' conductivity masses, averaged over each edge's carriers at 300 K", "program": "The DFT code and BoltzTraP2 26.3.1", "known_error": "We have no test on f bands, whose masses depend strongly on the functional."}, "notes": ["A carrier's mass is the harmonic mean over directions.", "The distance to the next band is the least at one k-point, among the states within 0.1 eV of the edge.", "In reality an actinide's 5f bands are much changed by spin–orbit coupling and by correlation, which are left out, so the figures for any edge that is made of them are only a rough guide.", "Coordinates of k are in the reciprocal axes of the conventional cell.", "The remaining notes are on the crystal's structure and ground state.", "Few compounds of Pa have been made, so a missing competing phase is likelier than usual.", "With spin–orbit coupling a gap in r²SCAN is usually too narrow, so it needn't be nearer the real one than the gap without."], "caution": "Some of these results are doubtful; see the notes after them.", "structure": {"cell": {"a": 6.448, "b": 3.732, "c": 6.539, "beta": 110.38}, "sites": [["Sr", "1a", 0, 0, 0], ["Sr", "1f", 0, 0.5, 0.5], ["Ac", "1e", 0.5, 0.5, 0], ["Pa", "1g", 0.5, 0, 0.5], ["N", "2m", 0.2963, 0, 0.7156], ["N", "2n", 0.2852, 0.5, 0.2797]], "relaxed_in": "r²SCAN", "starting_structure": "a calculated one from the Alexandria database"}, "values": {"electron_mass_mₑ": 0.53, "electron_masses_by_direction_mₑ": {"at 5° from a": 0.41, "at 5° from the normal to the ab plane": 0.58, "along b": 0.66}, "electron_density_of_states_mass_mₑ": 0.53, "effective_density_of_conduction_states_at_300_K_per_cm3": 9.6e+18, "conduction_bottom_at": "zone-boundary point k = (0.5, 0.5, −0.5)", "distance_to_the_next_conduction_band_eV": 0.54, "hole_mass_mₑ": 0.99, "hole_masses_by_direction_mₑ": {"at 10° from [10−1]": 0.41, "at 11° from [101]": 3.0, "along b": 3.8}, "hole_density_of_states_mass_mₑ": 1.5, "effective_density_of_valence_states_at_300_K_per_cm3": 4.7e+19, "valence_top_at": "Γ", "distance_to_the_next_valence_band_eV": 0.3}, "ground_state": {"method": "r²SCAN", "program": "dft", "energy_above_hull_meV_per_atom": 55, "magnetic_order": "none"}, "notes_on_the_results": {"notes": ["HSE06 puts the valence top at zone-boundary point k = (0, 0.5, 0), so the holes' masses may differ from these.", "The remaining notes are on the crystal's structure and ground state.", "At its size, the gap in r²SCAN is typically 20 to 40% too narrow, by our tests, and can be under half the real one."]}, "run_times": {"this_property": ["r²SCAN single point with band energies (8 atoms, 144 k-points, bands at 104 k-points): 37 s on 4 vCPUs (Intel Xeon).", "r²SCAN single point with band energies, 4 runs (8 atoms, 144 k-points): from 19 s (bands at 320 k-points) to 24 s (bands at 255 k-points) on 16 vCPUs (Intel Xeon), summing to 85 s.", "BoltzTraP2, band interpolation and Boltzmann transport (8 atoms, 4 bands, 615 irreducible k-points): 7 s on 4 vCPUs (AMD EPYC).", "Together these used 26 vCPU-minutes."]}}